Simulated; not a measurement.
{"formula": "MgHgCd2S4", "space_group": "I-42m", "property": "point defect", "of": {"defect": "Eu on Hg's site"}, "method": {"name": "HSE06 supercell at one k-point, with the atoms held where r²SCAN+rVV10 left them after a search in PBEsol, and corrected for its size", "program": "VASP 6.6.1, with our DFT code for the band gap and the permittivities, and pydefect 0.10.1 for the correction", "known_error": "Levels of a 4f shell weren't checked against measurement, but in r²SCAN Eu's lay 1.1 and 2.9 eV nearer the valence band, in two crystals, than an empirical model of spectra puts them."}, "notes": ["Charges from +1 to −1 were calculated, in a supercell of 48 atoms whose images lie 10.9 Å apart. There, at one mean-value k-point, away from Γ, VASP relaxed seven defect structures with PBEsol, and then, with r²SCAN+rVV10, the best at each charge that the defect held. A relaxation stops, often at its first step in the second functional, once it is predicted to gain under 4 meV more in the first or 8 meV in the second, and that gain is counted. One that runs out of steps may have up to 50 meV left. The size correction (after Kumagai and Oba) uses a static permittivity of 9.7 to 10.7 by axis.", "Where Eu has a partly filled d or f shell, its levels are less sure, since its structures and spins are r²SCAN's, and a hybrid too can misplace such a shell. Spin–orbit coupling is left out, though it is strong in the f shell of Eu.", "Each charge's spin was set by Hund's rule. Only the nearest neighbours are listed, so longer bonds may be left out.", "The remaining notes are on the crystal's structure and ground state.", "The gap in r²SCAN+rVV10 is typically 20 to 30% too narrow, by our tests."], "structure": {"cell": {"a": 5.8, "c": 11.644}, "sites": [["Mg", "2a", 0, 0, 0], ["Hg", "2b", 0, 0, 0.5], ["Cd", "4d", 0, 0.5, 0.25], ["S", "8i", 0.2409, 0.2409, 0.1227]], "relaxed_in": "r²SCAN+rVV10", "starting_structure": "a calculated one from the Alexandria database"}, "values": {"host_band_gap_eV": 2.21, "stable_charges": [1, 0], "transition_levels": [{"charges": "+1/0", "above_valence_band_eV": 0.67, "below_conduction_band_eV": 1.55}]}, "ground_state": {"method": "r²SCAN+rVV10", "program": "our DFT code", "energy_above_hull_meV_per_atom": 29, "magnetic_order": "none"}, "notes_on_the_results": {"notes": ["VASP then ran HSE06 on two of the defect's structures and on the perfect cell, with the atoms held. Those are the states that were stable in r²SCAN or might become so, and the hybrid hasn't tested any other charge. The valence-band top is the perfect cell's highest level, moved by r²SCAN's step from its k-point to the true top, and the gap of 2.2 eV is HSE06's by our DFT code. These values leave out spin–orbit coupling, which hardly changes the ground state's gap.", "As the Fermi level rises through the gap, the defect's charge goes from +1 to 0. (+1/0) lies 0.67 eV above the valence-band top and 1.55 eV below the conduction-band bottom. No negative state was found to be stable in the gap.", "Counting from the valence-band top, the study from r²SCAN+rVV10's energies, in the same gap, has (+1/0) at 0.85 eV.", "At a charge of +1, with six unpaired electrons and 98% of the atoms' spin on one Eu, it has 4 S at 2.66 to 2.69 Å, where Hg had 4 S at 2.56 Å. At a charge of 0, with seven unpaired electrons and 99% of the atoms' spin on one Eu, it has 4 S at 2.74 Å, where Hg had 4 S at 2.56 Å."]}, "run_times": {"this_property": ["Our DFT code, r²SCAN single point, 2 runs (8 atoms): 6 s (75 k-points) and 14 s (200 k-points) on 4 vCPUs (Intel Xeon 6975P-C).", "Our DFT code, r²SCAN single point with band energies, 3 runs (8 atoms): from 8 s (75 k-points, bands at 3 k-points) to 12 s (75 k-points, bands at 49 k-points) on 4 vCPUs, summing to 30 s.", "Our DFT code, HSE06 single point (8 atoms, 75 k-points): 26 s on 16 vCPUs (AMD EPYC).", "Our DFT code, r²SCAN DFPT Γ-point phonons, permittivity and Born charges with their ground state (8 atoms, 75 k-points, further k-points of its own for the field's response): 33 s on 16 vCPUs (AMD EPYC).", "pydefect, finite-size charge corrections, 8 runs: 2 to 3 s each on 4 vCPUs, summing to 18 s.", "Its runs, timed or not, include those on the perfect crystal, and the semilocal search for the defect's structures."]}}